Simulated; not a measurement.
{"formula": "PuS3", "space_group": "P2_1/m", "property": "relaxed structure and formation energy", "method": {"name": "r²SCAN+rVV10", "program": "dft", "known_error": "On compounds of Pa to Cm in our tests, with or without rVV10, it missed over 50 measured formation enthalpies by 0.07 to 0.08 eV per atom and 147 volumes by 2.2% on average."}, "notes": ["A learned potential took the relaxation's first steps, and DFT finished it. No distortion of lower symmetry was looked for, except any that an order of spins or orbitals brings, so the crystal may be unstable against one.", "The hull is built from a list of measured and predicted phases of these elements, in the same method. Most of those were relaxed by a learned potential and then loosely by DFT, which in a few left the potential's cell as it was.", "In our tests the cohesive energies of Th to Cm missed by up to 1 eV per atom.", "The density takes Pu's mass number as 244.", "A label such as S1 counts that element's sites, in the structure's order.", "A partly filled 5f shell has several states in r²SCAN, and a calculation can end in one that is up to 0.1 eV per atom above the lowest, with another gap and another ranking of the magnetic orders.", "The moments on plutonium are the spins alone, without the orbital moment, which opposes the spin and is usually as large or larger. The real moments on plutonium, and their order, may be quite different, or they may vanish. With five 5f electrons plutonium's real moment is about 1 μB at most, and with six it is zero, so a larger spin here doesn't mean a larger real moment.", "Plutonium has no stable isotope, so this crystal is radioactive.", "r²SCAN+rVV10 can choose the wrong magnetic order, or give one to a crystal that really has none."], "caution": "Some of these results are doubtful; see the notes after them.", "values": {"formation_energy_eV_per_atom": -1.393, "energy_above_hull_meV_per_atom": 7, "cohesive_energy_eV_per_atom": 4.63, "band_gap_eV": 0.09, "density_g_per_cm3": 6.01, "volume_Å3_per_atom": 23.49, "magnetic_order": "ferromagnetic", "kind_of_order_is_decided_in_this_method": false, "net_moment_μB_per_formula_unit": 4.0, "dimensions_of_bonding": 2, "is_polar": false, "nearest_neighbours_Å": {"S–S": 2.05, "Pu–S": 2.75}, "neighbours": {"Pu": "8 S at 2.75 to 2.79 Å", "S1": "1 S at 2.05 Å and 2 Pu at 2.75 Å", "S2": "1 S at 2.05 Å and 2 Pu at 2.77 Å", "S3": "4 Pu (3 at 2.78 and 1 at 2.79 Å)"}, "shortest_distances_of_other_pairs_Å": {"Pu–Pu": 3.97}, "lowest_mixture_of_other_formulas": [{"formula": "Pu2S5", "space_group": "P4_2/nmc", "share_of_atoms": 0.875, "formation_energy_eV_per_atom": -1.601, "structure_is_by_analogy": true}, {"formula": "S", "share_of_atoms": 0.125}], "energy_above_that_mixture_meV_per_atom": 7}, "structure": {"cell": {"a": 5.405, "b": 3.972, "c": 8.829, "beta": 97.57}, "sites": [["Pu", "2e", 0.2186, 0.25, 0.3508], ["S", "2e", 0.0164, 0.25, 0.83], ["S", "2e", 0.6391, 0.25, 0.838], ["S", "2e", 0.734, 0.25, 0.4276]], "relaxed_in": "r²SCAN+rVV10", "before_relaxation": {"source": "a calculated one from the Alexandria database", "space_group": "P2_1/m", "cell": {"a": 5.412, "b": 3.961, "c": 9.394, "beta": 97.24}, "sites": [["Pu", "2e", 0.2208, 0.25, 0.3669], ["S", "2e", 0.0072, 0.25, 0.809], ["S", "2e", 0.6299, 0.25, 0.8099], ["S", "2e", 0.7344, 0.25, 0.4296]]}}, "notes_on_the_results": {"notes": ["Through its 8 S, Pu shares faces with 2 Pu, edges with 4 Pu, and corners with 2 Pu.", "The strongest bonds, judged by their lengths, form layers, and the shortest contact between those is S–S at 3.62 Å.", "The formation energy is relative to distorted δ-Pu (not its usual form, antiferromagnetic in r²SCAN+rVV10, unlike the real metal) and orthorhombic S₈.", "Another structure of this formula, one built by analogy with a form of US₃, in space group P2_1/m too, with much the same sites, lies 7 meV per atom above the crystal.", "The magnetic order is undecided, since an order that lay near or below parallel spins in rougher runs has no final run on this structure.", "A distortion to a lower symmetry shifts atoms by up to 0.03 Å, which is averaged out in the structure that is given. Before that averaging, Pu has 8 S at 2.75 to 2.79 Å.", "Whether the band gap is direct is left open, since the calculated cell, of 32 atoms, is nearly 4 copies of a smaller one, whose bands it folds together. r²SCAN puts the filled 5f levels of plutonium too high and the empty ones too low, so the real gap may be much wider than r²SCAN's.", "A further run with spin–orbit coupling isn't counted, since we couldn't show that it has the same state of the electrons.", "The bands are those of the cell of 32 atoms that gives the energy. It is made of copies or near copies of a smaller one, of 8 atoms, but a fresh run in that ended 8.0 meV per atom higher, with no gap on its own k-mesh. Such a difference can come from another state of the electrons, from a slight distortion that is lost, or from the k-mesh.", "A further start on the same structure and k-points, with the DFT code's light search for a lower state, ended at the same energy. That search tries few states, and is no full test of this one's stability, so there may be a lower one, with other bands."]}, "run_times": {"relaxation_and_ground_state": ["The learned potential PET-OMat, first guess at the structure, which DFT may not use (8 atoms): 19 s on 4 vCPUs (AMD EPYC).", "r²SCAN+rVV10 single point (8 atoms, 48 k-points, spin-polarised): 2.6 min on 4 vCPUs (Intel Xeon).", "r²SCAN+rVV10 single point, 18 runs (spin-polarised): from 33 s (8 atoms, 252 k-points, light settings) to 16 min (32 atoms, 60 k-points, light settings) on 16 vCPUs, summing to 62 min.", "r²SCAN+rVV10 relaxation, 9 runs (spin-polarised): from 81 s (8 atoms, 210 k-points, 4 steps) to 37 min (32 atoms, 30 k-points, 9 steps) on 16 vCPUs (Intel Xeon), summing to 1.7 h.", "r²SCAN+rVV10 relaxation, 2 runs (32 atoms, spin-polarised): 53 min (30 k-points, 12 steps) and 60 min (144 k-points, 2 steps) on 32 vCPUs (Intel Xeon).", "r²SCAN+rVV10 relaxation, with its SCF unconverged, 2 runs (32 atoms, spin-polarised): 8.4 min (30 k-points) and 39 min (144 k-points) on 16 vCPUs (Intel Xeon).", "r²SCAN+rVV10 single point with band energies, 2 runs (32 atoms, 144 k-points, spin-polarised): 28 min (bands at 46 k-points) and 37 min (bands at 133 k-points) on 16 vCPUs (Intel Xeon).", "r²SCAN+rVV10 single point with density of states (8 atoms, 108 k-points, 864-point k-mesh for the density of states, spin-polarised): 67 s on 16 vCPUs (Intel Xeon).", "r²SCAN+rVV10+SOC single point with density of states (8 atoms, 108 k-points, 864-point k-mesh for the density of states): 5.2 min on 16 vCPUs (Intel Xeon).", "r²SCAN+rVV10+SOC single point with band energies (8 atoms, 108 k-points, bands at 22 k-points): 4.2 min on 16 vCPUs (Intel Xeon).", "r²SCAN+rVV10 single point with a light search for a lower state (32 atoms, 144 k-points, spin-polarised): 28 min on 16 vCPUs (Intel Xeon).", "Together these used 145 vCPU-hours."]}}